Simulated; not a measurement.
{"formula": "CdAl4Sb4S", "space_group": "R3m", "property": "point defect", "of": {"defect": "Sb vacancy", "site": ["Sb", "3a", 0, 0, 0.9475]}, "method": {"name": "r²SCAN+rVV10 supercell at one k-point, searched from several starting structures in PBEsol, corrected for its size, and set against HSE06's band edges", "program": "VASP 6.6.1, with our DFT code for the band edges and the permittivity, and pydefect 0.10.1 for the correction", "known_error": "Seven anion vacancies' levels were 0.6 eV from measured ones on average; formation energies were 0.5 eV off for Schottky and Frenkel pairs, nearly all in halides, and a like calculation of neutral oxygen vacancies was 0.8 eV off."}, "notes": ["Charges from +3 to −3 were calculated, in a supercell of 70 atoms whose images lie 11.4 Å apart. There, at one mean-value k-point, away from Γ, VASP relaxed 22 defect structures with PBEsol, and then, with r²SCAN+rVV10, the best at each charge that the defect held. A relaxation stops, often at its first step in the second functional, once it is predicted to gain under 4 meV more in the first or 8 meV in the second, and that gain is counted. One that runs out of steps may have up to 50 meV left. The size correction (after Kumagai and Oba) uses a static permittivity of 11.3. Of three sites it is on the one that is lowest at a charge of +3, by 0.35 and 0.72 eV in PBEsol. Its other charges were started only there, and on another site its levels may differ. Of the four sites that Sb has, only three were calculated.", "Only the nearest neighbours are listed, so longer bonds may be left out.", "The remaining notes are on the crystal's structure and ground state.", "Without spin–orbit coupling, a narrow gap in r²SCAN+rVV10 of a compound of Sb, Te, Hg or Tl can be too wide as well as too narrow.", "With spin–orbit coupling a gap in r²SCAN+rVV10 is usually too narrow, so it needn't be nearer the real one than the gap without."], "caution": "Some of these results are doubtful; see the notes after them.", "structure": {"cell": {"a": 4.325, "c": 52.529}, "sites": [["Cd", "3a", 0, 0, 0], ["Al", "3a", 0, 0, 0.1961], ["Al", "3a", 0, 0, 0.3936], ["Al", "3a", 0, 0, 0.5973], ["Al", "3a", 0, 0, 0.7948], ["Sb", "3a", 0, 0, 0.1452], ["Sb", "3a", 0, 0, 0.5465], ["Sb", "3a", 0, 0, 0.744], ["Sb", "3a", 0, 0, 0.9475], ["S", "3a", 0, 0, 0.3504]], "relaxed_in": "r²SCAN+rVV10", "starting_structure": "a calculated one, made by putting other elements into a structure from the Materials Project or the Crystallography Open Database and relaxing it with the learned potential PET-OMat"}, "values": {"host_band_gap_eV": 1.34, "stable_charges": [1, -1], "further_charges_may_be_stable": true, "transition_levels": [{"charges": "+1/-1", "above_valence_band_eV": 0.55, "below_conduction_band_eV": 0.79}], "formation_energy_with_fermi_level_at_valence_band_top_eV": {"+3": 2.88, "+2": 3.01, "+1": 2.68, "0": 3.34, "-1": 3.79, "-2": 5.34, "-3": 6.75}, "formation_energy_with_fermi_level_in_mid_gap_eV": 3.12, "growth_for_these_energies": {"favours_the_defect": "most", "chemical_potentials_from_elements_at_0_K_eV": {"Sb": -0.16}, "in_equilibrium_with": ["the phases into which the crystal would decompose, in its place", "elemental Cd", "solid CdSb from the Materials Project"]}, "capture_of_a_carrier": {"charge_before": 1, "captures": "electron", "zero_phonon_line_eV": 0.69, "relaxation_energy_eV": 0.46, "mean_phonon_energy_meV": 14, "huang_rhys_factor": 33.6, "classical_barrier_to_nonradiative_capture_eV": 0.03, "emission_peak_if_radiative_eV": null, "emission_width_at_300_K_eV": null}}, "ground_state": {"method": "r²SCAN+rVV10", "program": "our DFT code", "energy_above_hull_meV_per_atom": 16, "magnetic_order": "none"}, "notes_on_the_results": {"notes": ["Aligned by the mean electrostatic potential, HSE06's valence-band top lies 0.20 eV below r²SCAN+rVV10's, and its conduction-band bottom 0.18 eV above r²SCAN+rVV10's, whose gap is 0.97 eV with the supercell's settings. These values leave out spin–orbit coupling, which narrows the ground state's gap by 0.20 eV. Unless it is said below, a deep level stays put while those edges move, so its depth changes by that edge's shift.", "The level (+1/−1) takes more than one electron at once (negative U), and there the charge 0 lies 0.11 eV higher.", "At a charge of +1, one Cd atom nearby moves 1.3 Å towards the site, and then has 1 Al at 2.79 Å and 2 S at 2.83 Å. At a charge of −1, one Cd atom nearby moves 1.4 Å, and then has 1 Al at 2.71 Å and 2 S at 2.81 to 2.84 Å.", "At a charge of +3 it or the atoms near it can rearrange, but the best such structure that was found misses being stable by 0.21 eV where it comes nearest: its 3 nearest Al (at first 2.65 Å away) move about 0.55 Å outwards, and its nearest Cd (at first 2.76 Å away) moves about 0.8 Å outwards.", "These energies put the crystal 16 meV per atom above its competing phases of other formulas, which is within the functional's error, so it is taken as level with them, which narrows the chemical potentials' range or fixes them.", "At a charge of +1 the defect can capture an electron from the conduction-band bottom, which frees 0.69 eV. The atoms then move, by 6.8 amu^½ Å in mass-weighted distance, and give 0.46 eV to phonons, so the emission peaks at 0.22 eV. Of that relaxation, 0.03 eV is the correction for the cell's size, mostly for the ions' polarisation beyond it. The motion and its forces are only those within the cell. By the forces that set off that motion, the phonons' mean energy is 14 meV, and so the Huang–Rhys factor is 34. That makes the band 0.19 eV wide at half its height in the cold, and 0.37 eV at 300 K. The two states' parabolas cross 0.03 eV up, which is the classical barrier to capture without light. Any error in HSE06's gap passes into these energies. This capture is at the level (+1/0), 0.66 eV above the valence-band top and 0.69 eV below the conduction-band bottom. That isn't among the levels above, since the state at a charge of 0 misses being stable by 0.11 eV where it comes nearest. In that state, with one unpaired electron and 48% of the atoms' spin on two Al and one Cd, one Cd atom nearby moves 1.4 Å towards the site, and then has 1 Al at 2.79 Å and 2 S at 2.91 to 2.93 Å. Stiff modes rule the phonons' mean energy, so the Huang–Rhys factor is a lower bound. By these energies so much of what the capture frees goes to phonons that it would hardly give light, so its peak and width are only for information. In our tests in GaN, this method's emission peaks were 0.15 to 0.9 eV too low.", "These further numbers aren't settled. At a charge of 0 the search for a trapped hole found one that is bound by 0.42 eV, but only 16% of it lies on its leading atom. The distortion that traps the hole costs 0.54 eV, so that its light would peak at 0.38 eV.", "With the Fermi level at the valence-band top, S on Sb's site and a distant vacancy of S together cost 0.8 eV less, so there this vacancy may turn into such a pair."]}, "run_times": {"this_property": ["Our DFT code, r²SCAN single point, 2 runs (10 atoms): 10 s (49 k-points) and 15 s (169 k-points) on 4 vCPUs (AMD EPYC).", "Our DFT code, r²SCAN single point with band energies, 2 runs (10 atoms, 49 k-points): 8 s (bands at 3 k-points) and 13 s (bands at 28 k-points) on 4 vCPUs (AMD EPYC).", "Our DFT code, HSE06 single point (10 atoms, 64 k-points): 55 s on 16 vCPUs (Intel Xeon).", "Our DFT code, r²SCAN single point with band energies (10 atoms, 100 k-points, bands at 4 k-points): 16 s on 4 vCPUs (Intel Xeon Platinum 8124M).", "Our DFT code, r²SCAN DFPT Γ-point phonons, permittivity and Born charges with their ground state (10 atoms, 100 k-points, 200-point k-mesh for the density and further k-points of its own for the field's response): 5.7 min on 4 vCPUs (Intel Xeon 6975P-C).", "pydefect, finite-size charge corrections, 29 runs: 1 to 4 s each on 4 vCPUs, summing to 61 s.", "Its runs, timed or not, include those on the perfect crystal, and any on an element, but not those behind its hull of competing phases."]}}